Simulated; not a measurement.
{"formula": "Ba5Au2O8", "space_group": "I4/mmm", "property": "Seebeck coefficient against doping and temperature", "of": {"carriers": "electrons"}, "method": {"name": "Boltzmann equation at a constant relaxation time, on HSE06's bands with spin–orbit coupling, as our own script fitted them to its levels and r²SCAN's", "program": "The DFT code and BoltzTraP2 26.3.1", "known_error": "In our only tests with gaps over 1 eV in r²SCAN, on three oxides and TiCoSb, whose gaps reach 2.2 eV, it fell short of all 14 measured coefficients, typically by a third."}, "notes": ["BoltzTraP2 interpolated the bands from 67 k-points that symmetry leaves distinct, and misses further points near the edges by about 1 meV.", "Each mass is that of one parabolic band with as many electrons and the same conductivity or Seebeck coefficient.", "The values without an axis are for grains of all orientations side by side.", "While one sign of carrier conducts, the coefficient depends on how the relaxation time changes with energy, and not on its length. The second set of values has scattering in proportion to the density of states, which in doped crystals missed measurements by more, nearly always falling short, and sometimes had the wrong sign.", "The highest power factor is sought among the dopings of 10¹⁷ to 10²¹ per cm³ that give the coefficient the carriers' own sign, and leave the Fermi level within 0.5 eV of the gap.", "Doping only moves the Fermi level in the static crystal's bands, which is crude at 10²¹ per cm³. Phonon drag and polarons are left out, and whether the crystal can be so doped or so heated isn't calculated.", "The remaining notes are on the crystal's structure and ground state.", "In our tests on compounds of Rh, Ir, Pd, Pt or Au with oxygen or a halogen, the gap in r²SCAN was typically 30 to 50% narrower than HSE06's, which may itself be too wide."], "values": {"net_doping_per_cm3": [1e+18, 1e+19, 1e+20, 1e+21], "seebeck_coefficient_microvolt_per_K": {"300 K": [-422, -231, -81, -17], "600 K": [-517, -321, -145, -34], "900 K": [-574, -377, -191, -51]}, "seebeck_coefficient_with_scattering_by_density_of_states_microvolt_per_K": {"300 K": [-368, -181, -47, 17], "600 K": [-459, -264, -94, 22], "900 K": [-512, -315, -131, 14]}, "seebeck_coefficient_by_axis_microvolt_per_K": {"a": {"300 K": [-424, -232, -82, -19], "600 K": [-520, -324, -148, -37], "900 K": [-578, -380, -194, -54]}, "c": {"300 K": [-415, -223, -73, 1], "600 K": [-503, -307, -129, -7], "900 K": [-554, -356, -169, -25]}}, "conductivity_over_relaxation_time_1e18_per_ohm_m_s": {"300 K": [0.051, 0.5, 4.7, 31], "600 K": [0.047, 0.47, 4.4, 28], "900 K": [0.043, 0.43, 4.1, 25]}, "conductivity_over_relaxation_time_by_axis_1e18_per_ohm_m_s": {"a": {"300 K": [0.062, 0.62, 5.9, 42], "600 K": [0.059, 0.59, 5.7, 39], "900 K": [0.055, 0.55, 5.3, 34]}, "c": {"300 K": [0.027, 0.26, 2.2, 8.4], "600 K": [0.023, 0.23, 2.0, 8.0], "900 K": [0.02, 0.19, 1.7, 7.3]}}, "fermi_level_above_the_conduction_band_bottom_eV": {"300 K": [-0.06, 0.01, 0.12, 0.47], "600 K": [-0.18, -0.06, 0.1, 0.45], "900 K": [-0.32, -0.14, 0.07, 0.41]}, "conductivity_mass_in_electron_masses": {"300 K": [0.56, 0.56, 0.61, 0.92], "600 K": [0.6, 0.6, 0.63, 0.99], "900 K": [0.65, 0.65, 0.69, 1.1]}, "seebeck_mass_in_electron_masses": {"300 K": [0.57, 0.58, 0.61, 0.58], "600 K": [0.6, 0.6, 0.62, 0.57], "900 K": [0.62, 0.62, 0.64, 0.58]}, "highest_power_factor_over_relaxation_time_1e10_W_per_m_K2_s": {"300 K": 3.3, "600 K": 9.4, "900 K": 16}, "doping_at_that_power_factor_per_cm3": {"300 K": 4e+19, "600 K": 1e+20, "900 K": 2e+20}, "seebeck_coefficient_at_that_power_factor_microvolt_per_K": {"300 K": -134, "600 K": -133, "900 K": -148}, "gap_of_these_bands_eV": 2.86}, "structure": {"cell": {"a": 8.662, "c": 7.01}, "sites": [["Ba", "2a", 0, 0, 0], ["Ba", "8h", 0.2775, 0.2775, 0], ["Au", "4d", 0, 0.5, 0.25], ["O", "16n", 0, 0.2647, 0.2352]], "relaxed_in": "r²SCAN", "starting_structure": "a calculated one, made by putting other elements into a structure from the Materials Project or the Crystallography Open Database and relaxing it with the learned potential PET-OMat"}, "ground_state": {"method": "r²SCAN", "program": "dft", "energy_above_hull_meV_per_atom": 0, "magnetic_order": "none"}, "notes_on_the_results": {"notes": ["The bands are r²SCAN's, corrected by a fit to HSE06's own levels at 36 k-points. Near the edges the fit misses a point that is left out of it by about 3 meV, on average.", "The bands have a gap of 2.86 eV, against a gap of 1.67 eV in r²SCAN with spin–orbit coupling.", "Within 0.3 eV of their bottom, the conduction bands have minima at the zone-boundary point k = (1, 0, 0) (one valley). Here k is in the reciprocal axes of the conventional cell. Valleys with a barrier of under 15 meV between them count as one."]}, "run_times": {"this_property": ["r²SCAN+SOC single point with band energies, 4 runs (15 atoms, 32 k-points): from 11 s (bands at 6 k-points) to 30 s (bands at 48 k-points) on 16 vCPUs (AMD EPYC), summing to 71 s.", "Gaussian-process model of a hybrid's correction to the bands, 3 runs: 1 to 2 s each on 4 vCPUs (AMD EPYC), summing to 5 s.", "HSE06+SOC single point with band energies, 3 runs (15 atoms, 3×3×3 k-mesh, light settings): from 48 s to 68 s (both of those: bands at 9 k-points) on 32 vCPUs (AMD EPYC), summing to 2.9 min.", "BoltzTraP2, band interpolation and Boltzmann transport (15 atoms, 12 bands, 67 irreducible k-points): 6 s on 4 vCPUs (AMD EPYC).", "BoltzTraP2, band interpolation and search for valleys (15 atoms, 12 bands, 67 irreducible k-points): 3 s on 4 vCPUs (AMD EPYC).", "Together these used 1.9 vCPU-hours."]}}